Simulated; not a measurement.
{"formula": "ZrMnCu4", "space_group": "F-43m", "property": "plasma frequency and Fermi velocity", "method": {"name": "r²SCAN", "program": "The DFT code and BoltzTraP2 26.3.1", "known_error": "In our tests on 28 metals, its plasma frequencies missed the measured ones by 13% in the median and were mostly too high, most of all in the magnets Fe and FeSn, at 1.7 and 2.6 times the measured."}, "notes": ["BoltzTraP2 interpolated the bands from 220 irreducible k-points. The sums over the Fermi surface are at 300 K, without spin–orbit coupling. The plasma frequency is Drude's, unscreened. All electrons are taken to have one mean free path λ, which isn't calculated. Correlations that make electrons heavier are left out.", "These are the figures of the magnetic order that is given, and can change much with that order.", "The remaining notes are on the crystal's structure and ground state.", "r²SCAN can give a metal moments that are too large, or that the real one lacks, and can choose the wrong order."], "caution": "The crystal's structure or ground state is in some doubt; see the notes after the results.", "structure": {"cell": {"a": 6.925}, "sites": [["Zr", "4a", 0, 0, 0], ["Mn", "4c", 0.25, 0.25, 0.25], ["Cu", "16e", 0.6244, 0.6244, 0.6244]], "relaxed_in": "r²SCAN", "starting_structure": "a calculated one from the Alexandria database"}, "values": {"plasma_frequency_eV": 4.2, "rms_fermi_velocity_1e5_m_per_s": 3.68, "resistivity_times_mean_free_path_1e-16_ohm_m2": 10.9, "spin_polarisation_of_current_percent": 5}, "ground_state": {"method": "r²SCAN", "program": "dft", "energy_above_hull_meV_per_atom": 32, "magnetic_order": "ferromagnetic", "kind_of_order_is_decided_in_this_method": false}, "notes_on_the_results": {"notes": ["The mean plasma frequency is 3.05 eV for the majority spin and 2.89 eV for the minority spin, which add in squares. In these sums the two spins have 0.29 and 0.40 states per eV and atom, with root-mean-square velocities of 4.11 and 3.33 × 10⁵ m/s. With one relaxation time, the current's spin polarisation is 5%, in favour of the majority spin.", "The remaining notes are on the crystal's structure and ground state.", "The magnetic order is undecided, since the lowest states are too close to rank with confidence."]}, "run_times": {"this_property": ["r²SCAN single point with band energies, 2 runs (6 atoms, 10×10×10 k-mesh, spin-polarised): 19 s (bands at 45 k-points) and 31 s (bands at 104 k-points) on 4 vCPUs (AMD EPYC).", "r²SCAN single point with band energies, 3 runs (6 atoms, 10×10×10 k-mesh, spin-polarised): from 13 s (bands at 220 k-points) to 24 s (bands at 320 k-points) on 16 vCPUs (AMD EPYC), summing to 57 s.", "BoltzTraP2, band interpolation and Boltzmann transport, 3 runs (6 atoms): from 5 s (8 bands, 45 irreducible k-points) to 8 s (9 bands, 220 irreducible k-points) on 4 vCPUs (AMD EPYC), summing to 19 s.", "Together these used 20 vCPU-minutes."]}}